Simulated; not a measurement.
{"formula": "SrCu3Ge2", "space_group": "C2/m", "property": "optical response and colour of a metal", "method": {"name": "r²SCAN", "program": "dft", "known_error": "In our tests on 21 metals, its reflectance near 633 nm missed the measured one by 4 percentage points in the median, but by 19 to 28 in copper, TiN and AuAl₂, and in an earlier test by 38 in VN."}, "notes": ["The spectrum is that of independent particles, without local fields or spin–orbit coupling. The free electrons' damping isn't calculated, but taken as 0.1 eV. The transitions between bands are smeared by 0.1 eV, and their lifetimes, which would smooth peaks and dips, are left out.", "A reflectance is a flat surface's at normal incidence, and the colour is that of its mirror reflection in daylight. They and ε are means over polarisations. The film is free-standing and has that mean ε, and the sunlight is AM1.5G. The sphere is far smaller than the wavelength, and a value for a range is a mean over photon energy.", "r²SCAN puts the filled d bands of Cu too high, so any transitions from them begin too low, in a true metal by some tenths of an eV.", "The lowest plasmon is taken as the first energy at which ε₁ rises through zero with an ε₂ under 2, or under 5 if that zero is sharp. The strongest peak of energy loss can lie far higher. Over 8 eV ε₁ often grazes zero, so the plasmon can be many eV wide, and another zero could have counted. Its energy hasn't been tested against measurement."], "values": {"unscreened_plasma_energy_of_free_electrons_eV": 4.41, "least_unscreened_plasma_energy_over_polarisations_eV": 3.03, "polarisation_of_plasmon_and_onset": "in the direction in which the crystal conducts best", "lowest_plasmon_eV": 14.29, "interband_onset_eV": null, "reflectance_percent": {"450 nm": 42, "550 nm": 50, "633 nm": 54, "650 nm": 56}, "permittivity_at_633_nm": {"ε1": -3.6, "ε2": 14}, "interband_ε2": {"0.5 eV": 57, "0.75 eV": 29, "1 eV": 21, "1.25 eV": 18, "1.5 eV": 18, "2 eV": 14, "3 eV": 10, "5 eV": 7.0}, "plasmonic_quality_−ε1/ε2_at_633_nm": 0.25, "colour_CIELAB": {"L*": 76, "a*": 1, "b*": 9, "C*": 9}, "sunlight_absorbed_by_an_opaque_piece_percent": 42, "daylight_through_a_10_nm_film_percent": 35, "width_of_hyperbolic_range_eV": 0.0, "absorption_of_a_small_sphere_in_water_um2_per_um3": {"400 to 700 nm": 22, "700 to 1350 nm": 6.6}, "mean_interband_ε2_from_800_to_2500_nm": 26}, "structure": {"cell": {"a": 15.727, "b": 4.081, "c": 7.242, "beta": 114.13}, "sites": [["Sr", "4i", 0.1513, 0, 0.072], ["Cu", "4i", 0.0307, 0, 0.37], ["Cu", "4i", 0.3117, 0, 0.5465], ["Cu", "4i", 0.4138, 0, 0.3594], ["Ge", "4i", 0.1841, 0, 0.6565], ["Ge", "4i", 0.4773, 0, 0.8053]], "relaxed_in": "r²SCAN", "starting_structure": "a calculated one from the Alexandria database"}, "ground_state": {"method": "r²SCAN", "program": "dft", "energy_above_hull_meV_per_atom": 56, "magnetic_order": "none"}, "notes_on_the_results": {"notes": ["The free electrons' plasma energy is 4.41 eV (6.0 along b, 3.6 at 9° from a and 3.0 nearly perpendicular to the ab plane). The plasmon is given for light polarised in the direction in which the crystal conducts best. That polarisation's ε₁ first rises through zero at 2.66 eV, but with an ε₂ of 7.9 that is too damped to count as a plasmon. The lowest zero that is sharp, or has little loss, is the plasmon at 14.29 eV.", "For light polarised in the direction in which the crystal conducts best, the ε₂ of the transitions between bands is already over 1 at 0.3 eV, the lowest energy that is looked at, so no onset is given. A clear window, in which it stays under 1 just above the plasmon, is looked for only where the plasmon lies under 5 eV.", "At 633 nm, by axis, ε is −6.5 + 18i at 8° from c, −5.1 + 9.5i along b and 0.89 + 15i nearly perpendicular to the bc plane. Depending on the polarisation, the reflectance runs from 48 to 60%, a contrast of 12 points.", "The absorption of a small sphere of it in water has no strong, clear peak between 0.5 and 5 eV, but rises to 73 μm² per μm³ by 5 eV. The sphere's plasmon needs ε₁ near −3.5 and a small ε₂.", "From 0.88 eV to 3.63 eV, ε₁ is negative for one polarisation and positive for another, and that is the widest of several such stretches. But to count as hyperbolic it has to be larger in size than ε₂ in both, and no such range is 0.05 eV wide. Within that stretch it comes nearest at 1.52 eV, where ε is −11 + 11i along b and 4.9 + 16i at 42° from a."]}, "run_times": {"this_property": ["r²SCAN single point with independent-particle optics (12 atoms, 288 k-points, 144-point k-mesh for the optics, 170 bands, k·p interpolation between the k-points): 63 s on 16 vCPUs (Intel Xeon)."]}}